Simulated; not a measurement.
{"formula": "LaPt2Sb2", "space_group": "P4/nmm", "property": "relaxed structure and formation energy", "method": {"name": "r²SCAN", "program": "our DFT code", "known_error": "On compounds other than oxides and halides in our tests, it missed measured formation enthalpies by 0.06 eV per atom and volumes by 1.6% on average. Its competing phases and elements may have used any of our builds. Put on one zero, their energies agreed within 0.13 meV per atom in nine of ten, but about one magnetic run in fifty ended in another state."}, "notes": ["A learned potential took the relaxation's first steps, and DFT finished it. No distortion of lower symmetry was looked for, except any that an order of spins or orbitals brings, so the crystal may be unstable against one.", "The values with spin–orbit coupling rest on a further run, with no atom moved. All the others leave it out. In our tests on six compounds, our DFT code and VASP differed by 0.01 eV per atom on average in the coupling's effect on the formation energy.", "The hull is built from a list of measured and predicted phases of these elements, in the same method. Most of those were relaxed by a learned potential and then loosely by DFT, which in a few left the potential's cell as it was.", "In our tests the cohesive energies of 22 transition metals missed by 0.4 eV per atom on average, and a compound carries its elements' errors in proportion.", "The states at the Fermi level are averaged over about 0.1 eV.", "A label such as Pt1 counts that element's sites, in the structure's order.", "The formation energy is relative to double hcp La, fcc Pt and rhombohedral Sb."], "caution": "Some of these results are doubtful; see the notes after them.", "structure": {"origin_choice": 2, "cell": {"a": 4.72, "c": 10.341}, "sites": [["La", "2c", 0.25, 0.25, 0.2374], ["Pt", "2a", 0.75, 0.25, 0], ["Pt", "2c", 0.25, 0.25, 0.6221], ["Sb", "2b", 0.75, 0.25, 0.5], ["Sb", "2c", 0.25, 0.25, 0.8739]], "relaxed_in": "r²SCAN", "before_relaxation": {"source": "a calculated one from the Alexandria database", "space_group": "P4/nmm", "origin_choice": 2, "cell": {"a": 4.744, "c": 10.396}, "sites": [["La", "2c", 0.25, 0.25, 0.2375], ["Pt", "2a", 0.75, 0.25, 0], ["Pt", "2c", 0.25, 0.25, 0.6229], ["Sb", "2b", 0.75, 0.25, 0.5], ["Sb", "2c", 0.25, 0.25, 0.8741]]}}, "values": {"formation_energy_eV_per_atom": -0.979, "energy_above_hull_meV_per_atom": 23, "cohesive_energy_eV_per_atom": 5.06, "band_gap_eV": 0.0, "states_at_fermi_level_per_eV_per_atom": 0.3, "unenhanced_sommerfeld_coefficient_mJ_per_K2_per_mol_of_atoms": 0.72, "density_g_per_cm3": 11.14, "volume_Å3_per_atom": 23.04, "magnetic_order": "none", "formation_energy_with_spin_orbit_eV_per_atom": -0.948, "band_gap_with_spin_orbit_eV": 0.0, "states_at_fermi_level_with_spin_orbit_per_eV_per_atom": 0.32, "dimensions_of_bonding": 3, "is_polar": false, "nearest_neighbours_Å": {"Pt–Sb": 2.6, "La–Pt": 3.41}, "neighbours": {"La": "8 Pt (4 at 3.41 and 4 at 3.64 Å) and 9 Sb (4 at 3.53, 4 at 3.60 and 1 at 3.76 Å)", "Pt1": "4 Sb at 2.70 Å, 4 Pt at 3.34 Å and 4 La at 3.41 Å", "Pt2": "5 Sb (1 at 2.60 and 4 at 2.68 Å) and 4 La at 3.64 Å", "Sb1": "4 Pt at 2.68 Å, 4 Sb at 3.34 Å and 4 La at 3.60 Å", "Sb2": "5 Pt (1 at 2.60 and 4 at 2.70 Å) and 5 La (4 at 3.53 and 1 at 3.76 Å)"}, "lowest_mixture_of_other_formulas": [{"formula": "LaPtSb", "space_group": "P6_3mc", "share_of_atoms": 0.533, "formation_energy_eV_per_atom": -1.339, "structure_is_by_analogy": true}, {"formula": "PtSb2", "space_group": "Pa-3", "share_of_atoms": 0.333, "formation_energy_eV_per_atom": -0.53, "structure_is_from": "the Materials Project"}, {"formula": "LaPt5", "space_group": "P6/mmm", "share_of_atoms": 0.133, "formation_energy_eV_per_atom": -0.83, "structure_is_from": "the Materials Project"}], "energy_above_that_mixture_meV_per_atom": 23}, "notes_on_the_results": {"notes": ["Another structure of this formula, one built by analogy with a form of LaPt₂Ge₂, in space group P2_1/m, lies 15 meV per atom below the crystal. That structure has a formation energy of −0.993 eV per atom and 23.0 Å³ per atom, and is listed with 10 atoms in its primitive cell. On its own mesh of k-points, that structure's gap is zero in r²SCAN.", "The relaxed crystal is itself among the listed phases, one built by analogy with a form of LaPd₂Sb₂.", "No lower state came from starting with parallel spins."]}, "run_times": {"relaxation_and_ground_state": ["The learned potential PET-MAD, first guess at the structure, which DFT may not use (10 atoms): 10 s on 4 vCPUs (AMD EPYC).", "Our DFT code, r²SCAN single point, 5 runs (10 atoms): from 9 s (144 k-points, light settings) to 17 s (384 k-points) on 4 vCPUs (AMD EPYC), summing to 68 s.", "Our DFT code, r²SCAN relaxation (10 atoms, 192 k-points, 4 steps): 9 s on 16 vCPUs (AMD EPYC).", "Our DFT code, r²SCAN single point with band energies (10 atoms, 196 k-points, bands at 121 k-points): 10 s on 16 vCPUs (AMD EPYC).", "Our DFT code, r²SCAN single point with density of states (10 atoms, 72 k-points, 576-point k-mesh for the density of states): 18 s on 4 vCPUs (AMD EPYC).", "Our DFT code, r²SCAN+SOC single point with density of states (10 atoms, 72 k-points, 576-point k-mesh for the density of states): 20 s on 16 vCPUs (AMD EPYC).", "Together these used 17 vCPU-minutes."]}}